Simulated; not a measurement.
{"formula": "Mn4Co2GeSi", "space_group": "P-4m2", "property": "relaxed structure and formation energy", "method": {"name": "r²SCAN", "program": "dft", "known_error": "On magnetic metals in our tests, it missed measured formation enthalpies by 0.08 eV per atom and volumes by 2% on average. Its competing phases and elements may have used any of our builds. Put on one zero, their energies agreed within 0.13 meV per atom in nine of ten, but about one magnetic run in fifty ended in another state."}, "notes": ["A learned potential took the relaxation's first steps, and DFT finished it. No distortion of lower symmetry was looked for, except any that an order of spins or orbitals brings, so the crystal may be unstable against one.", "The hull is built from a list of measured and predicted phases of these elements, in the same method. Most of those were relaxed by a learned potential and then loosely by DFT, which in a few left the potential's cell as it was.", "In our tests the cohesive energies of 22 transition metals missed by 0.4 eV per atom on average, and a compound carries its elements' errors in proportion.", "The states at the Fermi level are averaged over about 0.1 eV.", "A label such as Mn1 counts that element's sites, in the structure's order.", "Our list of phases has no other structure of this formula, so none was compared.", "r²SCAN puts the magnetic metals Cr, Fe and Co too low in energy beside many of their compounds, so one that has been made can seem unstable, most of all where that element is among its competing phases. In our tests, the formation energies of CoSb, Co₂P, Zr₂Co, HfCo₂, FeGe, FeSi and Cr₃Si lay about 0.1 to 0.2 eV per atom above measured ones, but those of Pt's alloys with Cr or Fe (CrPt₃, FePt, FePt₃ and Fe₃Pt) lay about as far below.", "r²SCAN can give a metal moments that are too large, or that the real one lacks, and can choose the wrong order.", "r²SCAN's large moments on Mn made several metals' volumes over 5% too large in our tests."], "caution": "Some of these results are doubtful; see the notes after them.", "values": {"formation_energy_eV_per_atom": -0.219, "energy_above_hull_meV_per_atom": 106, "cohesive_energy_eV_per_atom": 4.08, "band_gap_eV": 0.0, "states_at_fermi_level_per_eV_per_atom": 0.24, "unenhanced_sommerfeld_coefficient_mJ_per_K2_per_mol_of_atoms": 0.56, "density_g_per_cm3": 7.57, "volume_Å3_per_atom": 12.02, "magnetic_order": "ferrimagnetic", "kind_of_order_is_decided_in_this_method": true, "net_moment_μB_per_formula_unit": 2.0, "dimensions_of_bonding": 3, "is_polar": false, "nearest_neighbours_Å": {"Co–Si": 2.5, "Mn–Co": 2.5, "Mn–Mn": 2.51, "Mn–Ge": 2.56}, "neighbours": {"Mn1": "4 Mn at 2.56 Å, 4 Co at 2.57 Å and 4 Ge at 2.66 Å [cuboctahedron]", "Mn2": "4 Co at 2.50 Å, 4 Mn at 2.51 Å and 4 Si at 2.66 Å [cuboctahedron]", "Mn3": "4 Mn (2 at 2.51 and 2 at 2.56 Å), 2 Si at 2.51 Å, 2 Ge at 2.56 Å and 4 Co at 2.66 Å [cuboctahedron]", "Co": "8 Mn (2 at 2.50, 2 at 2.57 and 4 at 2.66 Å), 2 Si at 2.50 Å and 2 Ge at 2.57 Å [cuboctahedron]", "Ge": "8 Mn (4 at 2.56 and 4 at 2.66 Å) and 4 Co at 2.57 Å [cuboctahedron]", "Si": "4 Co at 2.50 Å and 8 Mn (4 at 2.51 and 4 at 2.66 Å) [cuboctahedron]"}, "shortest_distances_of_other_pairs_Å": {"Co–Co": 3.76, "Ge–Ge": 3.76, "Si–Si": 3.76}, "lowest_mixture_of_other_formulas": [{"formula": "Co2MnSi", "space_group": "Fm-3m", "share_of_atoms": 0.458, "formation_energy_eV_per_atom": -0.49, "structure_is_from": "the Materials Project"}, {"formula": "Mn5Ge2", "space_group": "Ibam", "share_of_atoms": 0.438, "formation_energy_eV_per_atom": -0.169, "structure_is_from": "the Materials Project"}, {"formula": "Mn2Co", "space_group": "I4/mmm", "share_of_atoms": 0.062, "formation_energy_eV_per_atom": -0.227, "structure_is_from": "our own calculations"}, {"formula": "Mn3Si", "space_group": "I4/mmm", "share_of_atoms": 0.042, "formation_energy_eV_per_atom": -0.283, "structure_is_from": "our own calculations"}], "energy_above_that_mixture_meV_per_atom": 106}, "structure": {"cell": {"a": 3.757, "c": 6.814}, "sites": [["Mn", "1a", 0, 0, 0], ["Mn", "1c", 0.5, 0.5, 0.5], ["Mn", "2g", 0, 0.5, 0.2553], ["Co", "2g", 0, 0.5, 0.7429], ["Ge", "1b", 0.5, 0.5, 0], ["Si", "1d", 0, 0, 0.5]], "relaxed_in": "r²SCAN", "before_relaxation": {"source": "a calculated one from the Open Quantum Materials Database", "space_group": "P-4m2", "cell": {"a": 4.007, "c": 5.675}, "sites": [["Mn", "1a", 0, 0, 0], ["Mn", "1c", 0.5, 0.5, 0.5], ["Mn", "2g", 0, 0.5, 0.256], ["Co", "2g", 0, 0.5, 0.7445], ["Ge", "1b", 0.5, 0.5, 0], ["Si", "1d", 0, 0, 0.5]]}}, "notes_on_the_results": {"notes": ["The crystal's relaxation moved far from the starting structure.", "The formation energy is relative to antiferromagnetic δ-Mn (lower in r²SCAN than its usual form), ferromagnetic fcc Co (lower in r²SCAN than its usual form), diamond Ge and diamond Si.", "Its electrons could fill whole bands, but these overlap the next by at least 0.80 eV."]}, "run_times": {"relaxation_and_ground_state": ["The learned potential PET-OMat, first guess at the structure, which DFT may not use (8 atoms): 13 s on 4 vCPUs (AMD EPYC).", "r²SCAN single point, 38 runs (8 atoms, spin-polarised): from 14 s (96 k-points) to 57 s (490 k-points, light settings) on 4 vCPUs (AMD EPYC), summing to 18 min.", "r²SCAN single point, 5 runs (16 atoms, spin-polarised, light settings): from 19 s (256 k-points) to 32 s (243 k-points) on 16 vCPUs (AMD EPYC), summing to 2.1 min.", "r²SCAN relaxation, 9 runs (8 atoms, spin-polarised): from 8 s (384 k-points, 2 steps) to 44 s (384 k-points, 12 steps) on 16 vCPUs (AMD EPYC), summing to 3.0 min.", "r²SCAN single point, with its SCF unconverged (8 atoms, 432 k-points, spin-polarised, light settings): 7.2 min on 4 vCPUs (AMD EPYC).", "r²SCAN single point (8 atoms, 432 k-points, spin-polarised, light settings): 90 s on 16 vCPUs (AMD EPYC).", "r²SCAN single point with band energies (8 atoms, 968 k-points, bands at 234 k-points, spin-polarised): 24 s on 16 vCPUs (AMD EPYC).", "Together these used 3.6 vCPU-hours."]}}